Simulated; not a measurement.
{"formula": "LaH3", "space_group": "Fm-3m", "property": "Seebeck coefficient against doping and temperature", "of": {"carriers": "electrons"}, "method": {"name": "Boltzmann equation at a constant relaxation time, on r²SCAN's bands with spin–orbit coupling", "program": "The DFT code and BoltzTraP2 26.3.1", "known_error": "In our tests on six undoped semimetals at 300 K, it had the wrong sign in four, and missed the measured coefficients by 9 to 177 μV/K. In later tests with the DFT code on ScAs and WSi₂, whose bands overlap by over 1 eV, it had the right signs, and missed their small coefficients by up to 7 μV/K. In our tests on 18 doped crystals with gaps under 1 eV in r²SCAN, it missed 76 measured coefficients by 24 μV/K in the median, and nine in ten by under 100."}, "notes": ["BoltzTraP2 interpolated the bands from 135 k-points that symmetry leaves distinct, and misses further points near the edges by about 1 meV.", "The undoped values hang on the gap, and the coefficient above all on the assumption that electrons and holes have the same relaxation time.", "Each mass is that of one parabolic band with as many electrons and the same conductivity or Seebeck coefficient. Those are of the electrons alone, and count the undoped crystal's own among them.", "While one sign of carrier conducts, the coefficient depends on how the relaxation time changes with energy, and not on its length. The second set of values has scattering in proportion to the density of states, which in doped crystals missed measurements by more, nearly always falling short, and sometimes had the wrong sign.", "Doping only moves the Fermi level in the static crystal's bands, which is crude at 10²¹ per cm³. Phonon drag and polarons are left out, and whether the crystal can be so doped or so heated isn't calculated."], "caution": "Some of these results are doubtful; see the notes after them.", "values": {"net_doping_per_cm3": [1e+18, 1e+19, 1e+20, 1e+21], "seebeck_coefficient_microvolt_per_K": {"300 K": [-24, -292, -185, -93], "600 K": [12, -54, -272, -167], "900 K": [3, -19, -205, -219]}, "seebeck_coefficient_with_scattering_by_density_of_states_microvolt_per_K": {"300 K": [205, 121, -96, -30], "600 K": [136, 148, 121, -56], "900 K": [110, 116, 146, 3]}, "conductivity_over_relaxation_time_1e18_per_ohm_m_s": {"300 K": [0.29, 0.52, 4.1, 34], "600 K": [1.9, 1.8, 3.9, 33], "900 K": [4.7, 4.6, 5.3, 31]}, "undoped_seebeck_coefficient_microvolt_per_K": {"300 K": 39, "600 K": 19, "900 K": 6}, "undoped_seebeck_coefficient_with_scattering_by_density_of_states_microvolt_per_K": {"300 K": 195, "600 K": 134, "900 K": 110}, "undoped_conductivity_over_relaxation_time_1e18_per_ohm_m_s": {"300 K": 0.31, "600 K": 1.9, "900 K": 4.7}, "undoped_carriers_of_each_sign_per_cm3": {"300 K": 1.9e+18, "600 K": 1.3e+19, "900 K": 3.5e+19}, "fermi_level_above_the_conduction_band_bottom_eV": {"300 K": [-0.08, -0.04, 0.03, 0.16], "600 K": [-0.14, -0.12, -0.03, 0.13], "900 K": [-0.21, -0.19, -0.11, 0.08]}, "conductivity_mass_in_electron_masses": {"300 K": [0.62, 0.62, 0.68, 0.84], "600 K": [0.77, 0.77, 0.78, 0.86], "900 K": [0.86, 0.86, 0.87, 0.91]}, "seebeck_mass_in_electron_masses": {"300 K": [1.7, 1.7, 1.8, 3.3], "600 K": [2.6, 2.6, 2.7, 3.6], "900 K": [3.4, 3.4, 3.5, 3.9]}, "highest_power_factor_over_relaxation_time_1e10_W_per_m_K2_s": {"300 K": 29, "600 K": 91, "900 K": 150}, "doping_at_that_power_factor_per_cm3": {"300 K": 1e+21, "600 K": 1e+21, "900 K": 1e+21}, "seebeck_coefficient_at_that_power_factor_microvolt_per_K": {"300 K": -93, "600 K": -167, "900 K": -219}, "with_a_coefficient_of_at_least_100_microvolt_per_K": {"highest_power_factor_over_relaxation_time_1e10_W_per_m_K2_s": {"300 K": 26}, "doping_at_that_power_factor_per_cm3": {"300 K": 8e+20}, "seebeck_coefficient_at_that_power_factor_microvolt_per_K": {"300 K": -101}}, "gap_of_these_bands_eV": 0.09}, "structure": {"cell": {"a": 5.572}, "sites": [["La", "4a", 0, 0, 0], ["H", "4b", 0.5, 0.5, 0.5], ["H", "8c", 0.25, 0.25, 0.25]], "relaxed_in": "r²SCAN", "starting_structure": "a calculated one from the Materials Project"}, "ground_state": {"method": "r²SCAN", "program": "dft", "energy_above_hull_meV_per_atom": 0, "magnetic_order": "none"}, "notes_on_the_results": {"notes": ["The undoped crystal's own electrons and holes change the coefficient by 10 μV/K or more up to 10¹⁹ per cm³ at 300 K, up to 10²⁰ at 600 K and up to 10²⁰ at 900 K, and the second set's often at heavier doping and lower temperature too. Those values, of which some even have their sign reversed, hang on the gap, and on giving electrons and holes the same relaxation time. r²SCAN usually makes a gap too narrow. HSE06 gives these bands a gap of 0.21 eV.", "The bands have a gap of 0.09 eV, against a gap of 0.15 eV without spin–orbit coupling. A narrow gap or an overlap can change much with the method, and these results with it. r²SCAN puts empty f bands too low and filled ones too high, so these results would be unreliable if the narrow f bands of La lay near a band edge, which this calculation doesn't tell.", "Within 0.3 eV of their bottom, the conduction bands have minima at L (4 valleys), at L (4 valleys, 0.12 eV higher), at Γ (one valley, shared by 2 bands, 0.16 eV higher) and at Γ (one valley, 0.27 eV higher). Valleys with a barrier of under 15 meV between them count as one.", "The highest power factor is sought among the dopings of 10¹⁷ to 10²¹ per cm³ that give the coefficient the carriers' own sign, and leave the Fermi level within 0.5 eV of the gap. At 300, 600 and 900 K it is still rising at one of those limits. At 300 K its coefficient is under 100 μV/K in size, so the carriers' own conduction of heat would leave a poor thermoelectric.", "The remaining notes are on the crystal's structure and ground state.", "In r²SCAN, a gap as narrow as this crystal's is often half the real one, or less."]}, "run_times": {"this_property": ["r²SCAN+SOC single point with band energies, 3 runs (4 atoms, 432 k-points): from 5 s (bands at 45 k-points) to 7 s (bands at 85 k-points) on 4 vCPUs (AMD EPYC), summing to 18 s.", "BoltzTraP2, band interpolation and Boltzmann transport (4 atoms, 6 bands, 135 irreducible k-points): 9 s on 4 vCPUs (AMD EPYC).", "BoltzTraP2, band interpolation and search for valleys (4 atoms, 6 bands, 135 irreducible k-points): 5 s on 4 vCPUs (AMD EPYC).", "Together these used 2.1 vCPU-minutes."]}}